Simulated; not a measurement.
{"material": "P-3m1 Ta₂C(0001) on Fd-3m LuIr₂(111)", "family": "joints between two conductors", "design": {"substrate": "LuIr2", "film": "Ta2C", "fit": 1}, "method": "One abrupt interface between two stoichiometric slabs in vacuum, at 0 K, with the film strained to the substrate. Indices are on the axes of each space group's standard setting. Each crystal was relaxed beforehand in r²SCAN+rVV10 in VASP. The learned potential PET-MAD ranked its faces and endings, and with D3 chose the arrangement, and but for magnetic metals and some other magnets set the film's thinning and inner displacements and each slab's far face, which DFT holds as they are. r²SCAN+rVV10 in our DFT code (PAW, 480 eV, dipole correction) relaxed up to 6 Å on each side of the interface, and the same atoms of each slab alone, for up to three pairs of endings. The values are those of the pair with the highest work of separation less the cost of its two cuts, which is the potential's less what the bare slabs gain in DFT.", "check_against_measurements": {"summary": "The works were compared with published values for 30 pairs. The 6 pairs of solid elements, whose values rest on estimated surface energies, were 0.27 J/m² off (root mean square), but the 24 of a metal on a carbide, nitride or boride, mostly measured as liquid drops and then raised by 28% (the median by which the solid metals' calculated surface energies exceed their liquids' measured surface tensions), were 1.3 J/m² too high on average, and their differences hardly beat predicting none (1.15 against 1.26 J/m²). The work functions of 41 faces, nearly all of elements, were 0.31 eV off, and 0.11 eV too low on average. Works between other compounds, and the distance, are unchecked. About a fifth of the library was added after this comparison: most of its magnets, ordered alloys and semimetals, every crystal of over 24 atoms, and those with Pr, Nd or a noble gas.", "properties": {"work of separation": {"bar": "missed, with an error in a change of 1.18 J/m², against a bar of 0.45 and 1.44 for predicting no change", "least_change_taken_as_resolved": "1.45 J/m²"}, "contact potential": {"bar": "missed, with an error in a change of 0.41 eV, against a bar of 0.30 and 0.82 for predicting no change", "least_change_taken_as_resolved": "0.45 eV"}}}, "known_limit": "Where our DFT code holds a lanthanide's 4f shell in the core, it uses pslibrary's PAW files with an added f projector. That projector was set by agreement with VASP, so a repeat in VASP isn't wholly independent.", "warnings": ["The 4f electrons of Lu are held in the core, as for a trivalent atom, by pslibrary's PAW files with an added f projector that was set by agreement with VASP.", "Nothing tests how far the two crystals would react in time, or whether this interface could be grown. Other faces, endings or oxygen contents can give very different values."], "substrate": {"formula": "LuIr2", "space_group": "Fd-3m", "lattice_lengths_A": [7.431, 7.431, 7.431], "face": "(111)", "cells_in_the_ending": 1, "outer_planes_before_relaxing": "Ir₃, Lu at 1.6 Å, Ir at 2.1 Å, Lu at 2.7 Å", "on_the_relaxed_bare_face": "each element's outermost atom lies at a depth of 0.0 Å for Ir and 1.2 Å for Lu", "bare_work_function_eV": 5.51}, "film": {"formula": "Ta2C", "space_group": "P-3m1", "lattice_lengths_A": [3.103, 3.103, 4.935], "face": "(0001)", "cells_in_the_ending": 1, "outer_planes_before_relaxing": "Ta, C at 1.3 Å, Ta at 2.5 Å", "on_the_relaxed_bare_face": "each element's outermost atom lies at a depth of 0.0 Å for Ta and 1.2 Å for C", "note": "The lattice lengths are the unstrained crystal's, and the bare levels the strained film's.", "bare_work_function_eV": 5.07}, "fit": "3 cells of Ta₂C(0001) on 1 of LuIr₂(111), with [01-10] along [10-1], in 23.9 Å² and 45 atoms; the film is strained by −2.2% and −2.2% in the plane and +1.7% along its normal", "values": {"work_of_separation_J_per_m2": 5.76, "shortest_distance_across_A": 2.67, "contact_potential_eV": -0.44}, "standard_errors": {}, "definitions": {"work_of_separation_J_per_m2": "The energy to part the interface into two relaxed slabs, with the film still strained.", "shortest_distance_across_A": "The shortest distance between an atom of the substrate and one of the film.", "contact_potential_eV": "The film's work function less the substrate's, on the bare faces that join."}, "search": ["the learned potential PET-MAD, with D3's dispersion, relaxed 30 placings of 3 pairs of endings, and has a work of separation of 6.49 J/m² for this one", "LuIr₂ ends, before relaxing and in one cell of its face, in Ir₃, Lu at 1.6 Å, Ir at 2.1 Å, Lu at 2.7 Å", "Ta₂C ends, before relaxing and in one cell of its face, in Ta, C at 1.3 Å, Ta at 2.5 Å"], "other_endings": ["in the same DFT with LuIr₂ ending in Lu, Ir at 0.5 Å, Lu at 1.1 Å, Ir₃ at 2.7 Å, which ranks 1.27 J/m² behind: contact potential +1.03 eV and work of separation 4.50 J/m², with a bare work function of 4.04 eV for LuIr₂ and Ta–Ir nearest across (its joined cell's furthest atom, of Lu, moved 0.45 Å)"], "bonding": "shortest distance across 2.67 Å (Ta–Ir, the film's atom first); contacts within 1.17 times their covalent radii and 0.7 Å of both atoms' shortest: Ta–Ir 37.6 per nm² at 2.67–3.14 Å, Ta–Lu 4.2 per nm² at 3.49 Å", "structure": {"cell_A": [[5.254, 0.0, 0.0], [-2.627, 4.55, 0.0], [0.0, 0.0, 40.32]], "symbols": "Lu Ir Lu Ir Ir Ir Lu Ir Lu Ir Ir Ir Lu Ir Lu Ir Ir Ir Ta C Ta Ta C Ta Ta C Ta Ta C Ta Ta C Ta Ta C Ta Ta C Ta Ta C Ta Ta C Ta", "substrate_atoms": 18, "positions_from_the_learned_potential_A": [[2.63, 1.52, 7.26], [2.63, 4.55, 7.58], [0.0, 3.03, 8.35], [3.96, 0.74, 9.81], [1.3, 0.75, 9.81], [2.64, 3.05, 9.8], [0.0, 3.03, 11.49], [2.63, 1.52, 11.93], [0.0, 0.0, 12.49], [1.33, 2.28, 14.1], [-1.31, 2.28, 14.09], [2.63, 0.01, 14.09], [0.0, 0.0, 15.68], [-0.0, 3.04, 16.22], [2.63, 1.52, 16.87], [-1.22, 3.99, 18.36], [1.43, 3.61, 18.36], [-0.21, 1.51, 18.36], [-0.88, 1.54, 33.06], [0.87, 1.54, 31.77], [-0.01, 0.02, 30.48], [-0.88, 1.54, 28.04], [0.87, 1.54, 26.76], [-0.01, 0.02, 25.48], [4.37, 1.53, 23.04], [0.9, 1.54, 21.77], [-0.01, 0.01, 20.6], [1.74, 3.06, 33.06], [-1.76, 3.05, 31.77], [2.62, 1.54, 30.48], [1.74, 3.05, 28.04], [-1.76, 3.05, 26.76], [2.62, 1.54, 25.48], [1.74, 3.04, 23.05], [3.48, 3.01, 21.77], [2.62, 1.53, 20.32], [1.74, 0.02, 33.06], [3.5, 0.02, 31.77], [-0.01, 3.05, 30.48], [1.74, 0.02, 28.04], [3.49, 0.02, 26.76], [-0.01, 3.05, 25.48], [1.75, 0.02, 23.05], [3.48, 0.04, 21.77], [-0.01, 3.05, 20.54]], "relaxed_positions_A": [[2.63, 1.52, 7.26], [2.63, 4.55, 7.58], [0.0, 3.03, 8.35], [3.96, 0.74, 9.81], [1.3, 0.75, 9.81], [2.64, 3.05, 9.8], [0.0, 3.03, 11.49], [2.63, 1.52, 11.93], [0.0, 0.0, 12.49], [1.32, 2.27, 14.1], [-1.33, 2.28, 14.09], [2.61, 0.01, 14.09], [-0.01, 0.01, 15.69], [-0.01, 3.04, 16.21], [2.62, 1.53, 16.89], [-1.21, 4.0, 18.36], [1.42, 3.61, 18.36], [-0.23, 1.52, 18.36], [-0.88, 1.54, 33.09], [0.87, 1.53, 31.79], [-0.0, 0.02, 30.5], [-0.88, 1.53, 28.07], [0.87, 1.53, 26.79], [-0.0, 0.02, 25.51], [4.37, 1.54, 23.05], [0.9, 1.53, 21.79], [-0.0, 0.02, 20.58], [1.75, 3.05, 33.09], [-1.75, 3.05, 31.79], [2.63, 1.53, 30.5], [1.75, 3.05, 28.07], [-1.75, 3.05, 26.79], [2.62, 1.53, 25.51], [1.75, 3.05, 23.05], [3.49, 3.02, 21.79], [2.62, 1.54, 20.37], [1.75, 0.02, 33.09], [3.5, 0.02, 31.79], [-0.0, 3.05, 30.5], [1.75, 0.02, 28.07], [3.5, 0.02, 26.79], [-0.0, 3.05, 25.51], [1.75, 0.02, 23.05], [3.48, 0.04, 21.79], [-0.0, 3.05, 20.54]], "largest_force_eV_per_A": 0.071}, "run_times": ["structure search with the learned potential PET-MAD and D3 (45 atoms): 76 s on 16 vCPUs (AMD EPYC).", "r²SCAN+rVV10 relaxation of a slab in our DFT code, 4 runs (18 to 45 atoms): 54 to 202 s each on 16 vCPUs (AMD EPYC, Intel Xeon).", "r²SCAN+rVV10 single point of a slab in our DFT code, 4 runs (18 to 45 atoms): 36 to 387 s each on 16 vCPUs (AMD EPYC, Intel Xeon).", "r²SCAN+rVV10 relaxation of a slab in our DFT code (27 atoms): 62 s on 16 vCPUs (AMD EPYC).", "r²SCAN+rVV10 single point of a slab in our DFT code (27 atoms): 25 s on 16 vCPUs (AMD EPYC)."]}